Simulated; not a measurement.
{"step": "SiHF3* → SiF3* + H*", "face": "Mo₃Si(110)", "about": "Part of a network of reactions for the thermal atomic layer deposition of Mo3Si on itself. The slab was cut from the crystal at rev-vdW-DF2's lattice (a = 4.891 Å), and is 6.7 Å thick, with its lowest 44% of atoms held and Si outermost. In rev-vdW-DF2 it had the lowest surface energy of 15 endings of 5 low-index faces that aren't polar, each in its smallest cell, at chemical potentials midway between those of the film's equilibria with its two neighbouring solids. In rev-vdW-DF2's tests of this slab with Cl, CO and an adatom, a finer k-mesh than the energies' moved an energy of adsorption by up to 0.008 eV (0.5%), a wider cell (where the site was the same) by 0.005 eV (0.3%), and more held layers by 0.05 eV (3.1%), where the percentages are of those energies' mean size.", "method": "Plane-wave PAW DFT in our DFT code. rev-vdW-DF2 made the structures and vibrations, from starts that learned potentials proposed, and r²SCAN+rVV10, optB88-vdW and RPBE are single points on those structures. optB88-vdW is close kin to rev-vdW-DF2, so their agreement shows little, and RPBE has no dispersion, so it binds large fragments too weakly. A star marks what is adsorbed. Each fragment is alone in its cell on a clean face, where a film that grows is crowded and rough. Energies are electronic, with no zero-point energy unless they say so. The slab is Mo48Si24, with its lowest 32 atoms held, in a cell of 1.35 nm² by 22.5 Å, with a dipole correction. Its k-mesh is 2×2 shifted for structures and 3×3 shifted for energies, which are extrapolated from a Gaussian smearing of 0.2 eV. Each energy had a search for lower electronic states. rev-vdW-DF2's also tested for a magnet, and the other methods have spin only where it found one. Wavenumbers are with the slab held still, so by the reduced mass the stretch of a bond to one of its atoms is too low, by up to about half where that atom is much the lighter. Reactants and products are each at their lowest found, and apart, from runs that aren't among those timed here. For a metal complex that any cycle doses, a whole silane, H2, O2, O3 and N2O, that is only among the forms in which it lands from the gas. Free molecules and solids were relaxed in rev-vdW-DF2 too, in cells and meshes of their own, and each method has one cutoff for them and the slab. Atoms count as bonded within 1.22 times the sum of their covalent radii plus 0.1 Å, and hollows of different stacking aren't told apart.", "search": "The learned potential PET-MAD began 18 scans and 40 guesses with the bonds half made, and refined the lowest, which it also tried at 24 other places. Another learned potential climbed from 32 copies of the lowest tops. DFT tried 2 of the lowest paths, and a lower one may exist. Moves between sites and conformers are taken to be faster than the step. One calculator jumped between all these structures, which is the likely cause of any warning on its trajectory's energy.", "known_errors": ["Against 15 barriers of small molecules on Ru, Rh, Ir and NiAl, derived from measurements (three are those of functionals that match molecular beams, one of them RPBE), the mean absolute error was 0.41 eV (46% of the mean size) in rev-vdW-DF2, 0.50 (55%) in r²SCAN+rVV10, 0.35 (39%) in optB88-vdW and 0.16 (18%) in RPBE. On average rev-vdW-DF2 put the 7 from the gas 0.56 eV (77%) too low, the 5 splittings on the surface 0.29 eV (31%) too low and the 3 recombinations 0.28 eV (22%) too high. In rev-vdW-DF2, 29 differences between them of over 0.2 eV (0.87 on average) were 58% off, and 86% had the right sign. So rev-vdW-DF2 missed our pass mark (0.2 eV and 25%, with differences under 50% off and 85% right in sign). RPBE met it. Trends between faces are barely tested. No measured case had a halogen, a precursor or a large ligand, or was on Mo or a silicide.", "A random 162 steps were searched again on PET-MAD alone, about three times as hard and from another seed. In rev-vdW-DF2 its top was over 0.1 eV lower (about 14% of a typical barrier) in 24, and that much higher in 11. Only 10 of the lower ones were converged saddles that lead to the products, and those were at most 0.5 eV lower.", "As a test of the program alone, VASP made r²SCAN+rVV10 single points on the same structures for 1099 steps of smaller fragments without spin. Its barriers differed from our DFT code's by a mean 0.004 eV (0.6% of their mean size), and by at most 0.03."], "outcome": "The top is a saddle that was converged on DFT's forces, with a negative curvature along its mode. DFT relaxations from its two sides gave the structures before and after it. Those could stop at 0.05 eV/Å, so either may be a shelf and no true minimum.", "top_above_the_reactants_eV": {"rev-vdW-DF2": 0.01, "r²SCAN+rVV10": 0.03, "optB88-vdW": 0.01, "RPBE": -0.01, "range": "0.04 eV, of values near zero (0.02 eV without RPBE)"}, "top_above_the_free_molecule_eV": {"rev-vdW-DF2": -0.77, "r²SCAN+rVV10": -0.89, "optB88-vdW": -0.73, "RPBE": -0.13, "range": "0.76 eV, 121% of their mean size (0.16 eV without RPBE)", "signs": "agree"}, "reaction_energy_eV": {"rev-vdW-DF2": 0.0, "r²SCAN+rVV10": 0.11, "optB88-vdW": -0.02, "RPBE": -0.06, "range": "0.17 eV, of values near zero (0.13 eV without RPBE)", "signs": "differ, but only by RPBE's"}, "rates": {"about": "By transition-state theory, at kT/h over the highest in free energy of the top and the two sides, with no tunnelling, diffusion or count of equivalent paths. Where two fragments meet, a constant is per site, and is to be multiplied by both coverages. The adsorbate's atoms vibrate harmonically on a rigid slab, with imaginary modes and those under 50 cm⁻¹ raised to that, which understates the entropy of what is loosely bound.", "°C": [200, 300, 400], "forward": {"rev-vdW-DF2_zero_point_change_to_the_top_eV": -0.05, "rev-vdW-DF2_prefactor_over_the_top_at_300_°C_per_s": "9.4e+12", "log10_rate_constant_per_s": {"rev-vdW-DF2": [13.0, 13.1, 13.1], "r²SCAN+rVV10": [12.3, 12.6, 12.8], "optB88-vdW": [13.0, 13.1, 13.1], "RPBE": [13.0, 13.1, 13.1], "range": [0.7, 0.5, 0.3], "range_without_RPBE": [0.7, 0.5, 0.3]}}, "backward": {"rev-vdW-DF2_zero_point_change_to_the_top_eV": -0.05, "rev-vdW-DF2_prefactor_over_the_top_at_300_°C_per_s": "2.8e+12", "log10_rate_constant_per_s": {"rev-vdW-DF2": [12.5, 12.6, 12.7], "r²SCAN+rVV10": [13.0, 13.1, 13.1], "optB88-vdW": [12.3, 12.4, 12.5], "RPBE": [11.8, 12.0, 12.2], "range": [1.2, 1.1, 0.9], "range_without_RPBE": [0.7, 0.7, 0.6]}}, "from_the_gas": {"about": "Of an ideal gas that is trapped at every collision, and then either leaves or takes this step, on 15 sites a nm².", "collisions_per_site_and_s_at_10_Pa": [8700.0, 7900.0, 7300.0], "log10_chance_per_collision": {"rev-vdW-DF2": [0.0, 0.0, 0.0], "r²SCAN+rVV10": [0.0, 0.0, 0.0], "optB88-vdW": [0.0, 0.0, 0.0], "RPBE": [-2.6, -2.7, -2.6], "range": [2.6, 2.7, 2.6], "range_without_RPBE": [0.0, 0.0, 0.0]}}}, "in_rev-vdW-DF2": {"apart": {"SiHF3*": "Si to 2 Mo and 2 Si; H to 1 Mo; F to 1 Mo", "SiF3*": "Si to 1 Mo", "H*": "H to 3 Mo"}, "along_the_path": {"before": {"eV_against_the_top_on_the_structures_mesh": -0.01, "parting_Si2–H3_Å": 1.81, "bonded": "Si to 2 Mo and 2 Si; H to 1 Mo; F to 1 Mo"}, "top": {"eV_against_the_top_on_the_structures_mesh": 0.0, "parting_Si2–H3_Å": 2.08, "bonded": "Si to 2 Mo and 2 Si; H to 1 Mo; F to 1 Mo"}, "after": {"eV_against_the_top_on_the_structures_mesh": -0.01, "parting_Si2–H3_Å": 2.29, "bonded": "Si to 1 Mo and 1 Si; H to 1 Mo and 1 Si; F to 1 Mo"}}, "at_the_top": {"bonds_to_the_slab_Å": {"Si2–Mo(s)": [2.49, 3.19], "Si2–Si(s)": [2.91, 2.92], "H3–Mo(s)": [1.79], "F4–Mo(s)": [2.43]}, "own_bonds_Å": {"F1–Si2": 1.61, "Si2–F4": 1.69, "Si2–F5": 1.61}, "bader_charge_e": -0.62, "bader_charges_e": {"F1": -0.85, "Si2": 2.26, "H3": -0.31, "F4": -0.86, "F5": -0.85}, "work_function_eV": {"clean": 4.7, "with_it": 5.25}, "d_band_centre_of_the_bonded_atoms_when_clean_eV": -0.28, "largest_move_of_a_slab_atom_Å": 0.22, "wavenumbers_cm-1": "294i 63 75 97 168 183 207 279 313 422 553 641 807 846 1592", "structure_Å": "F1 0.00 0.00 2.88; Si2 -1.12 -0.61 1.90; H3 -1.84 1.19 1.16; F4 -0.66 -2.24 1.87; F5 -2.41 -0.71 2.87; Mo(s) -0.54 -2.61 -0.52; Mo(s) -1.37 0.38 -0.37; Si(s) -2.97 -1.73 -0.07; Si(s) 1.05 -0.43 -0.03"}}, "notes": ["In r²SCAN+rVV10 the top lies below the reactants or the products, so the barrier is only the rise to the higher of those."], "run_times": ["a search for a fragment's poses with the learned potential PET-MAD (77 atoms): 951 s on 16 vCPUs (AMD EPYC).", "a search for a step's saddles with the learned potential PET-MAD (77 atoms): 769 s on 16 vCPUs (AMD EPYC).", "rev-vdW-DF2 search for a saddle and its ends in our DFT code, with the learned potential PET-MAD choosing the steps (77 atoms): 533 s on 16 vCPUs (AMD EPYC).", "rev-vdW-DF2 relaxation of a slab in our DFT code (72 atoms): 31 s on 16 vCPUs (AMD EPYC).", "rev-vdW-DF2 single point on a slab in our DFT code, with a search for lower electronic states, 3 runs (72 to 77 atoms): 19 to 290 s each on 16 vCPUs (AMD EPYC).", "r²SCAN+rVV10 single point on a slab in our DFT code, with a search for lower electronic states, 2 runs (72 to 77 atoms): 95 to 194 s each on 16 vCPUs (AMD EPYC).", "optB88-vdW single point on a slab in our DFT code, with a search for lower electronic states, 2 runs (72 to 77 atoms): 30 to 48 s each on 16 vCPUs (AMD EPYC).", "RPBE single point on a slab in our DFT code, with a search for lower electronic states, 2 runs (72 to 77 atoms): 39 to 59 s each on 16 vCPUs (AMD EPYC).", "searches for saddles and their ends with a learned potential, and not DFT (77 atoms): 20 s on one shared H100.", "rev-vdW-DF2 force constants of an adsorbate by finite differences in our DFT code (77 atoms): 422 s on 16 vCPUs (AMD EPYC)."]}